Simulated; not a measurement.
{"what": "The least recoil energy that knocks Pt off a surface, as in sputtering and in the ion step of plasma atomic layer etching", "surface": "bare Pt(100)", "kick": "It's given to the Pt atom, along the outward normal.", "series": "Other records change the material, its ending, the modifier, its coverage, the kicked atoms or the angle.", "method": "Born–Oppenheimer molecular dynamics in plane-wave PAW DFT, with r²SCAN in VASP, a cutoff of 400 eV and no dipole correction. It has a shifted 2×2 mesh, Gaussian smearing of 0.2 eV, whose free energy it follows, and the PAW file Pt.", "search": "The kicked atoms are given one common velocity, and the rest start still, at 0 K. Velocity Verlet moves them on VASP's forces, with no thermostat and a time step that keeps each move under about 0.1 Å. As bonds stretch, the electrons are solved again from spin-polarised starts, and a lower state is taken. A trial near the threshold then goes back to about where that state became the lower. The energy that it still gains is added to the outward motion of the kicked atoms and their ligands. A trial ends once the leading atom has turned back, or has come clear, with whatever it carries, by 2.5 Å more than the covalent radii's sum and at least 4 Å, or by 0.8 Å less once it's over the whole slab and pulled by under 0.2 eV/Å. One that does neither in 1.6 ps or 700 steps, or that nears the slab's next image, counts as not leaving. One that is clear counts as leaving if it has energy to spare. That is its kinetic energy along the normal, less the binding that remains and the numerical drift of the total energy, of which a hot molecule, or one with atoms that weren't kicked, is charged only its rise's share. The binding comes from the slab and the fragment calculated apart, each neutral and as it stands. Kicks are tried until one that takes it off and one that doesn't lie within 6%. That assumes that a stronger kick never does less, which can fail where the atom runs into others or can take them with it. Where that seemed likely, a weaker kick was tried too.", "limits": "This is one site and one direction, and counts only the first flight. What leaves is taken to be neutral, and the electrons stay in their lowest state that was found. Their total spin is free to change, which a real flight may be too quick for, and would then cost more. There are no vibrations, which would spread the threshold, and no spin–orbit coupling, which would lower it for a heavy open-shell atom. It isn't the ion energy at which sputtering begins, since an ion passes on only part of its energy, and that has to be turned outwards.", "check_against_measurements": "Three thresholds in r²SCAN were checked against electron-beam damage. A threshold's largest part is the energy to free an atom, which was checked by 24 elements' cohesive energies, without zero-point or spin–orbit terms. In r²SCAN those are a mean of 0.36 eV (6%) off, and the differences between elements 0.51 eV (25%), of which 94% have the right sign. The three thresholds meet the marks that were set beforehand, but those differences miss theirs, of 20%, so a comparison between elemental solids is rough. Pt's own cohesive energy is 5.72 eV, 2.1% under the measured one (Kittel, 2005).", "slab": "Pt₈₀, over 123 Å². The slab was cut from the bulk crystal, with 5 atomic layers. The lowest 2 are held at the bulk's places. Its lattice is r²SCAN+rVV10's, from our DFT code. Its free atoms were relaxed in r²SCAN in VASP, to a largest force of 0.03 eV/Å. The relaxation was local, and in this one cell, so it can miss a reconstruction of the real face.", "threshold_in_r²SCAN": {"eV": 7.11, "between_eV": [7.031, 7.418], "found": "where the spare energy vanishes, by interpolation", "the_Pt_leaves_just_above_it_as": "Pt", "ratio_to_the_frozen_removal_energy": 1.08}, "the_kicked_atoms": {"about": "In r²SCAN, before the kick. Bonds are judged by distance, up to 1.25 times the covalent radii's sum, but none is counted between a compound's cations, and only one for an H on a non-metal. Bader's charges scatter by about 0.1 e between like atoms.", "kicked_mass_Da": 195.1, "depth_of_the_Pt_under_the_highest_atom_Å": 0.0, "bonds_to_the_rest_Å": {"Pt–Pt": [2.76, 2.76, 2.76, 2.76, 2.77, 2.77, 2.78, 2.78]}, "Bader_charges_e": {"the_kicked_Pt": -0.06, "mean_of_the_atoms_that_hold_it": {"Pt": 0.0}}}, "frozen_removal_energy": {"about": "The energy to take the kicked atoms far away with every atom frozen, theirs and the slab's, as single points on the r²SCAN structure. The slab and the free atoms are each neutral, and each the lowest that a few starting spins led to. The other methods start from r²SCAN's electronic states, and only rVV10 has long-range dispersion. Nothing relaxes, so it's more than a desorption energy.", "eV": {"r²SCAN": 6.57, "r²SCAN+rVV10": 6.99, "PBEsol": 7.46, "RPBE": 5.47}, "the_methods": "agree that it costs energy", "spread_eV": 2.0, "spread_%_of_r²SCAN's": 30.4, "moments_in_r²SCAN_μB": {"free Pt": 2, "the slab that is left": 0.0}}, "trials_in_r²SCAN": [{"kick_eV": 7.031, "outcome": "Pt comes clear, but would fall back", "after_fs": 351, "steps_calculated": 72, "highest_rise_Å": 3.9, "kinetic_energy_along_the_normal_eV": 0.07, "binding_that_remains_eV": 0.19, "spare_eV": -0.07, "gained_by_changes_of_spin_state_eV": 0.04, "drift_of_the_total_energy_%_of_the_kick": -0.7}, {"kick_eV": 7.418, "outcome": "Pt leaves", "after_fs": 298, "steps_calculated": 60, "highest_rise_Å": 4.11, "kinetic_energy_along_the_normal_eV": 0.39, "binding_that_remains_eV": 0.15, "spare_eV": 0.3, "gained_by_changes_of_spin_state_eV": 0.01, "drift_of_the_total_energy_%_of_the_kick": -0.9}, {"kick_eV": 9.495, "outcome": "Pt leaves", "after_fs": 198, "steps_calculated": 49, "highest_rise_Å": 4.27, "kinetic_energy_along_the_normal_eV": 2.52, "binding_that_remains_eV": 0.16, "spare_eV": 2.51, "gained_by_changes_of_spin_state_eV": 0.01, "drift_of_the_total_energy_%_of_the_kick": -1.6}], "the_slowest_flight_that_left": {"about": "In r²SCAN, after the kick of 7.418 eV. The rise, the kinetic energy and the pull are along the normal, for the centre of mass of the kicked atoms with any ligands that hung on them, less any that have broken away. Their moment is that within the PAW spheres, which hold only part of it.", "columns": ["fs", "rise_Å", "kinetic_energy_eV", "the_cell's_potential_energy_eV", "pull_back_eV_per_Å", "moment_μB"], "rows": [[21.64, 0.58, 6.73, 0.67, 1.82, 0.0], [39.55, 1.02, 5.84, 1.5, 2.18, 0.0], [63.12, 1.56, 4.55, 2.67, 2.63, 0.0], [85.58, 2.0, 3.37, 3.78, 2.64, 0.58], [118.26, 2.53, 2.05, 5.09, 2.26, 0.87], [160.26, 3.04, 1.13, 5.98, 1.39, 0.98], [214.26, 3.53, 0.63, 6.38, 0.68, 1.37], [286.26, 4.04, 0.41, 6.26, 0.24, 1.5]], "hardest_pull_eV_per_Å": 2.76, "at_a_rise_of_Å": 1.82, "as_Pt_comes_clear": {"angle_from_the_normal_deg": 2, "kinetic_energy_of_its_sideways_motion_eV": 0.0, "kinetic_energy_of_the_slab_eV": 0.65, "largest_move_of_an_atom_of_the_slab_Å": 0.29}}, "least_energy_of_a_particle_that_could_give_the_kick": {"about": "By the kinematics of one elastic head-on collision, from the r²SCAN threshold. They hold only for one direct hit from behind the atom, as by an electron that has crossed a thin foil, and aren't thresholds for a plasma's ions.", "an_ion_eV": {"He": 90.2, "Ne": 20.9, "Ar": 12.6, "Kr": 8.45, "Xe": 7.39}, "an_electron_keV": 441.0}, "tests_of_the_method": {"The frozen removal energy in r²SCAN on a Γ-centred 3×3 mesh": {"eV": 6.52, "difference_eV": -0.05, "difference_%": -0.7}}, "structure": {"about": "In Å, with atoms counted from 0.", "cell": [[11.102, 0.0, 0.0], [0.0, 11.102, 0.0], [0.0, 0.0, 21.9]], "symbols": ["Pt", "Pt", "Pt", "Pt", "Pt", "Pt", "Pt", "Pt", "Pt", "Pt", "Pt", "Pt", "Pt", "Pt", "Pt", "Pt", "Pt", "Pt", "Pt", "Pt", "Pt", "Pt", "Pt", "Pt", "Pt", "Pt", "Pt", "Pt", "Pt", "Pt", "Pt", "Pt", "Pt", "Pt", "Pt", "Pt", "Pt", "Pt", "Pt", "Pt", "Pt", "Pt", "Pt", "Pt", "Pt", "Pt", "Pt", "Pt", "Pt", "Pt", "Pt", "Pt", "Pt", "Pt", "Pt", "Pt", "Pt", "Pt", "Pt", "Pt", "Pt", "Pt", "Pt", "Pt", "Pt", "Pt", "Pt", "Pt", "Pt", "Pt", "Pt", "Pt", "Pt", "Pt", "Pt", "Pt", "Pt", "Pt", "Pt", "Pt"], "positions": [[1.388, 1.388, 2.0], [1.388, 4.163, 2.0], [1.388, 6.939, 2.0], [1.388, 9.715, 2.0], [4.163, 1.388, 2.0], [4.163, 4.163, 2.0], [4.163, 6.939, 2.0], [4.163, 9.715, 2.0], [6.939, 1.388, 2.0], [6.939, 4.163, 2.0], [6.939, 6.939, 2.0], [6.939, 9.715, 2.0], [9.715, 1.388, 2.0], [9.715, 4.163, 2.0], [9.715, 6.939, 2.0], [9.715, 9.715, 2.0], [2.776, 2.776, 3.963], [2.776, 5.551, 3.963], [2.776, 8.327, 3.963], [2.776, 0.0, 3.963], [5.551, 2.776, 3.963], [5.551, 5.551, 3.963], [5.551, 8.327, 3.963], [5.551, 0.0, 3.963], [8.327, 2.776, 3.963], [8.327, 5.551, 3.963], [8.327, 8.327, 3.963], [8.327, 0.0, 3.963], [0.0, 2.776, 3.963], [0.0, 5.551, 3.963], [0.0, 8.327, 3.963], [0.0, 0.0, 3.963], [4.163, 4.163, 5.931], [4.163, 6.939, 5.931], [4.163, 9.714, 5.931], [4.163, 1.388, 5.931], [6.939, 4.163, 5.931], [6.939, 6.939, 5.931], [6.939, 9.714, 5.931], [6.939, 1.388, 5.931], [9.715, 4.163, 5.931], [9.715, 6.939, 5.931], [9.715, 9.714, 5.931], [9.715, 1.388, 5.931], [1.388, 4.163, 5.931], [1.388, 6.939, 5.931], [1.388, 9.714, 5.931], [1.388, 1.388, 5.931], [5.551, 5.551, 7.906], [5.551, 8.327, 7.904], [5.551, 0.0, 7.906], [5.551, 2.776, 7.904], [8.327, 5.551, 7.904], [8.327, 8.327, 7.903], [8.327, 0.0, 7.904], [8.327, 2.776, 7.903], [0.0, 5.551, 7.906], [0.0, 8.327, 7.904], [0.0, 0.0, 7.906], [0.0, 2.776, 7.904], [2.776, 5.551, 7.904], [2.776, 8.327, 7.902], [2.776, 0.0, 7.904], [2.776, 2.776, 7.902], [6.939, 6.939, 9.843], [6.939, 9.715, 9.843], [6.939, 1.388, 9.843], [6.939, 4.163, 9.843], [9.715, 6.939, 9.843], [9.715, 9.715, 9.843], [9.715, 1.388, 9.843], [9.715, 4.163, 9.843], [1.388, 6.939, 9.842], [1.388, 9.715, 9.842], [1.388, 1.388, 9.842], [1.388, 4.163, 9.842], [4.163, 6.939, 9.842], [4.163, 9.715, 9.842], [4.163, 1.388, 9.842], [4.163, 4.163, 9.842]], "held_atoms": [0, 1, 2, 3, 4, 5, 6, 7, 8, 9, 10, 11, 12, 13, 14, 15, 16, 17, 18, 19, 20, 21, 22, 23, 24, 25, 26, 27, 28, 29, 30, 31], "kicked_atoms": [64], "direction_of_the_kick": [0, 0, 1], "moves_of_over_0.2_Å_by_the_end_of_the_trial_at_7.418_eV": {"Pt 48": [0.07, 0.07, 0.26], "Pt 49": [0.07, -0.07, 0.27], "Pt 52": [-0.07, 0.07, 0.27], "Pt 53": [-0.07, -0.07, 0.27], "Pt 64": [0.02, 0.03, 4.11], "Pt 65": [0.0, 0.21, 0.16], "Pt 67": [0.0, -0.21, 0.15], "Pt 68": [0.21, 0.0, 0.16], "Pt 76": [-0.21, 0.0, 0.16]}}, "run_times": ["r²SCAN relaxation in VASP (80 atoms): 1,854 s on 32 vCPUs (AMD EPYC).", "single point in VASP (r²SCAN), 7 runs (79 to 80 atoms): 471 to 2,333 s each on 32 vCPUs (AMD EPYC, Intel Xeon).", "single points of a free atom or molecule in VASP, in several spin states (r²SCAN) (1 atoms): 563 s on 16 vCPUs (AMD EPYC).", "a leg of a r²SCAN trajectory in VASP, 13 runs (80 atoms): 4,561 to 14,963 s each on 32 vCPUs (AMD EPYC, Intel Xeon).", "single points in VASP (r²SCAN, r²SCAN+rVV10, PBEsol, RPBE), 2 runs (79 to 80 atoms): 610 to 1,004 s each on 32 vCPUs (AMD EPYC).", "single points of a free atom or molecule in VASP, in several spin states (r²SCAN, r²SCAN+rVV10, PBEsol, RPBE) (1 atoms): 856 s on 16 vCPUs (AMD EPYC).", "r²SCAN single point in VASP, with Bader's charges by critic2 (80 atoms): 529 s on 32 vCPUs (AMD EPYC)."]}